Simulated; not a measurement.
{"formula": "Fe(TeO3)F", "space_group": "P2_1/c", "property": "lattice thermal conductivity", "of": {"temperature_K": 600}, "method": {"name": "the phonons' Boltzmann equation with three-phonon, four-phonon and isotope scattering but none by spins, and wave-like tunnelling between branches, on forces from r²SCAN+U", "program": "The DFT code, phono3py 4.13 and FourPhonon 1.3, with our own scripts for the force constants", "known_error": "In our test of r²SCAN near 300 K on 7 crystals with such strongly damped phonons, it was typically a factor of 1.4 from the measured value, and mostly too low. None of those was a metal or a magnet, or held hydrogen."}, "notes": ["The conductivity is a mean over directions, for the perfect lattice as it is at 0 K, whether or not that survives to this temperature.", "The force constants were fitted to the forces in 70 randomly displaced supercells, with Born charges found by perturbation theory with PBEsol+U, on the crystal as relaxed in that, with a U of 3.5 eV on Fe.", "The forces are those of the antiferromagnetic state that was calculated, at 0 K. Heat that the spins carry is left out, and so is their scattering of phonons. That scattering would lower the lattice's part, above all where the spins are disordered. In our test at 300 K, MnF₂, MnO and MnTe, and NiO and Fe₂O₃ with a U, came out at 0.7 to 1.4 times their measured conductivities, but Cr₂O₃ at 3.4 times.", "The strongest bonds set the cubic forces' share, which says little of a loosely held atom.", "The carriers' medians are weighted by the heat that each mode carries, and that of the free path needn't be the product of the other two. These medians follow whichever modes still carry the heat, so more scattering can raise them.", "Branches are counted from the lowest at each wavevector.", "The phonons' mesh has 243 wavevectors, and a listed mode's share of the heat is that of all its equivalent wavevectors together. The modes nearest Γ also stand for the longer waves that the mesh misses, so their shares, and those of the lowest frequencies, depend on the mesh.", "Tunnelling between branches is in the conductivity, and is left out of the shares of the heat and of the medians.", "The heat capacity and the diffusivity too are the vibrations' alone.", "Wavevectors q are in the reciprocal axes of the conventional cell.", "The values leave out spin–orbit coupling.", "The remaining notes are on the crystal's structure and ground state.", "In our tests on oxides, the gap in r²SCAN with a U missed measured ones by 0.5 eV on average, and was about as often too wide as too narrow.", "r²SCAN+U can choose the wrong magnetic order, or give one to a crystal that really has none."], "caution": "Some of these results are doubtful; see the notes after them.", "structure": {"cell": {"a": 5.114, "b": 5.103, "c": 12.835, "beta": 105.42}, "sites": [["Fe", "4e", 0.1102, 0.2458, 0.072], ["Te", "4e", 0.3219, 0.1921, 0.832], ["O", "4e", 0.0762, 0.0787, 0.7031], ["O", "4e", 0.1221, 0.0651, 0.929], ["O", "4e", 0.4565, 0.11, 0.1569], ["F", "4e", 0.2372, 0.5627, 0.0099]], "relaxed_in": "r²SCAN+U (U = 2.5 eV on Fe)", "starting_structure": "a measured one from the Crystallography Open Database"}, "values": {"conductivity_W_per_m_K": 2.6, "conductivity_by_axis_W_per_m_K": {"a": 2.7, "b": 2.2, "c": 2.8}, "principal_conductivities_W_per_m_K": [2.2, 2.6, 3.0], "isotopically_pure_conductivity_W_per_m_K": 2.6, "conductivity_in_100_nm_grains_W_per_m_K": 2.1, "conductivity_by_axis_within_one_100_nm_grain_W_per_m_K": {"a": 2.2, "b": 1.8, "c": 2.2}, "frequency_below_which_heat_is_carried_in_100_nm_grains_cm-1": {"50%": 61, "90%": 236}, "percent_of_heat_by_the_lowest_three_branches_in_100_nm_grains": 55, "lattice_thermal_diffusivity_mm2_per_s": 0.91, "isochoric_heat_capacity_MJ_per_m3_K": 2.87, "heat_carriers": {"median_free_path_nm": 21, "median_speed_km_per_s": 2.5, "median_lifetime_ps": 6.9, "percent_of_heat_capacity_that_carries_half_the_heat": 0.56}, "frequency_below_which_heat_is_carried_cm-1": {"50%": 51, "90%": 200}, "percent_of_heat_by_frequency_cm-1": {"0 to 50": 50, "50 to 100": 31, "100 to 150": 5, "150 to 200": 4, "200 to 250": 3, "250 to 300": 2, "300 to 350": 1, "over 350": 5}, "percent_of_heat_by_branch": {"1": 23, "2": 26, "3": 15, "4": 5, "5": 10, "6": 2, "7 to 72": 21}, "modes_that_carry_the_most_heat": [{"branch": 2, "at": "q = (1/9, 0, 0)", "equivalent_wavevectors": 2, "frequency_cm-1": 22, "speed_km_per_s": 2.9, "lifetime_ps": 47, "percent_of_heat": 3.4}, {"branch": 3, "at": "q = (1/9, 0, 0)", "equivalent_wavevectors": 2, "frequency_cm-1": 33, "speed_km_per_s": 4.6, "lifetime_ps": 17, "percent_of_heat": 3.1}, {"branch": 3, "at": "q = (0, 1/9, 0)", "equivalent_wavevectors": 2, "frequency_cm-1": 30, "speed_km_per_s": 3.8, "lifetime_ps": 24, "percent_of_heat": 3.0}, {"branch": 2, "at": "q = (0, 1/9, 0)", "equivalent_wavevectors": 2, "frequency_cm-1": 22, "speed_km_per_s": 2.9, "lifetime_ps": 39, "percent_of_heat": 2.8}, {"branch": 1, "at": "q = (0, 0, 1/3)", "equivalent_wavevectors": 2, "frequency_cm-1": 26, "speed_km_per_s": 2.8, "lifetime_ps": 29, "percent_of_heat": 2.6}, {"branch": 2, "at": "q = (1/9, 1/9, 0)", "equivalent_wavevectors": 4, "frequency_cm-1": 30, "speed_km_per_s": 2.7, "lifetime_ps": 23, "percent_of_heat": 2.5}, {"branch": 2, "at": "q = (0, 0, 1/3)", "equivalent_wavevectors": 2, "frequency_cm-1": 28, "speed_km_per_s": 3.0, "lifetime_ps": 22, "percent_of_heat": 2.3}, {"branch": 1, "at": "q = (1/9, 1/9, 0)", "equivalent_wavevectors": 4, "frequency_cm-1": 24, "speed_km_per_s": 2.2, "lifetime_ps": 28, "percent_of_heat": 2.1}], "heat_capacity_weighted_anharmonic_linewidth_percent_of_frequency": 4.3, "cubic_forces_at_classical_thermal_displacements_percent_of_harmonic": 22, "four_phonon_percent_of_heat_carrying_phonons_scattering": 10, "tunnelling_percent_of_conductivity": 21}, "ground_state": {"method": "r²SCAN+U", "program": "dft", "energy_above_hull_meV_per_atom": 0, "magnetic_order": "antiferromagnetic"}, "notes_on_the_results": {"notes": ["The direction of the lowest principal value lies along b.", "The conductivity would be 10% higher without four-phonon scattering, and unchanged in the relaxation-time approximation.", "Our own correction for the longest sound waves, which phono3py's mesh samples poorly, gives 14% of the conductivity.", "The grains' walls are taken to scatter every phonon. The conductivity in grains includes 0.55 W/(m K) of tunnelling, which was calculated again with the walls' scattering added to the modes' widths. The values by axis within one grain include tunnelling.", "Tunnelling isn't calculated again for the mean values without four-phonon scattering and with one isotope of each element, but is held at 0.55 W/(m K).", "By the fitted force constants, the lowest optical mode at Γ is 60 cm⁻¹, moving the atoms mostly along b, with 46% of its kinetic energy on Te, 28% on Fe and 16% on O; and the lowest mode of the waves that double the cell, at q = (0, 0, 1/2), is 38 cm⁻¹, moving the atoms mostly along b, with 52% of its kinetic energy on Te, 22% on Fe and 18% on O. Under 40 cm⁻¹ the fit can be off by tens of cm⁻¹, and can hide a weak instability. A mode can be low because its atoms are heavy, so these shares needn't show which atom is held most loosely.", "At 600 K its phonons are strongly damped. Heat then also shifts their frequencies, which is left out, and can change the value by a third or more.", "A separate calculation of its harmonic spectrum, by frozen waves, found no imaginary mode at its own wavevectors."]}, "run_times": {"this_property": ["Drawing of randomly displaced supercells: 2 s on 4 vCPUs (AMD EPYC).", "r²SCAN+U single point, 74 runs (spin-polarised): from 15 s (72 atoms, 3 k-points) to 95 s (120 atoms, 2×2×2 k-mesh) on 16 vCPUs (AMD EPYC), summing to 43 min.", "PBEsol+U single point (24 atoms, 32 k-points, spin-polarised): 67 s on 4 vCPUs (AMD EPYC).", "PBEsol+U single point (24 atoms, 120 k-points, spin-polarised): 34 s on 16 vCPUs (AMD EPYC).", "PBEsol+U relaxation (24 atoms, 32 k-points, spin-polarised, 7 steps): 27 s on 16 vCPUs (AMD EPYC).", "PBEsol+U single point with band energies, 2 runs (24 atoms, 120 k-points, spin-polarised): 51 s (bands at 32 k-points) and 58 s (bands at 89 k-points) on 16 vCPUs (AMD EPYC).", "PBEsol+U DFPT permittivity and Born charges with their ground state (24 atoms, 60 k-points, 240-point k-mesh for the field's response in a reduced basis, spin-polarised): 8.7 min on 16 vCPUs (AMD EPYC).", "phono3py and FourPhonon, phonon Boltzmann transport with three-phonon scattering and randomly sampled four-phonon processes, after a fit of force constants to given forces (24 atoms, 243 three-phonon q-points): 8.8 min on 16 vCPUs (AMD EPYC).", "Together these used 17 vCPU-hours."]}}